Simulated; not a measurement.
{"formula": "HfTiZn3", "space_group": "Cmcm", "property": "magnetic ground state among collinear orders", "method": {"name": "r²SCAN", "program": "dft", "known_error": "On metals with no moment on V to Ni or in an f shell in our tests, it told rightly whether a magnet has a net moment or is an antiferromagnet in 4 of 7, gave moments to 7 of 18 that have no magnetic order, and made weak magnets' moments several times too large. Its competing phases and elements may have used any of our builds. Put on one zero, their energies agreed within 0.13 meV per atom in nine of ten, but about one magnetic run in fifty ended in another state."}, "notes": ["The moments are spins alone, and a site's is that within a sphere whose radius is about 0.4 of its atom's shortest bond.", "The values with spin–orbit coupling rest on a further run, with no atom moved and the spins started along c. All the others leave it out.", "The polarisation is averaged over about 0.1 eV.", "r²SCAN can give a metal moments that are too large, or that the real one lacks, and can choose the wrong order."], "caution": "Some of these results are doubtful; see the notes after them.", "values": {"magnetic_order": "ferromagnetic", "kind_of_order_is_decided_in_this_method": false, "net_moment_μB_per_formula_unit": 0.66, "magnetisation_T": 0.095, "site_moments_μB": {"Ti": 0.46}, "spin_polarisation_at_fermi_level_percent": 1, "with_spin_orbit": {"sizes_of_spin_moments_μB": {"Ti": 0.46}, "net_spin_moment_μB_per_formula_unit": 0.68}, "without_it_on_the_same_k_points": {"sizes_of_spin_moments_μB": {"Ti": 0.46}, "net_spin_moment_μB_per_formula_unit": 0.69}, "list_of_orders": [{"order": "parallel spins", "energy_meV_per_magnetic_atom": 0}, {"order": "spins opposed in none of the Ti–Ti pairs at 3.06 Å and all at 11.22 Å", "energy_meV_per_magnetic_atom": 1.1}, {"order": "spins opposed in 2/3 of the Ti–Ti pairs at 3.06 Å and half at 11.22 Å (0.6 μB on Ti)", "energy_meV_per_magnetic_atom": 1.9}, {"order": "spins opposed in 1/3 of the Ti–Ti pairs at 3.06 Å and 1/4 at 11.22 Å", "energy_meV_per_magnetic_atom": 15.3}]}, "structure": {"cell": {"a": 3.062, "b": 25.247, "c": 4.195}, "sites": [["Hf", "4c", 0, 0.0751, 0.25], ["Ti", "4c", 0, 0.7818, 0.25], ["Zn", "4c", 0, 0.3763, 0.25], ["Zn", "4c", 0, 0.4754, 0.25], ["Zn", "4c", 0, 0.6766, 0.25]], "relaxed_in": "r²SCAN", "starting_structure": "a calculated one from the Alexandria database"}, "ground_state": {"method": "r²SCAN", "program": "dft", "energy_above_hull_meV_per_atom": 52}, "notes_on_the_results": {"notes": ["By their coarse meshes of k-points, the list's energies can be several meV off.", "The magnetic order is undecided, since the lowest states are too close to rank with confidence. One of them has opposed spins and no net moment, and the values are for another.", "This is the lowest state found from ten collinear starts. The list's distances and energies, per Ti, are from rougher runs with fewer k-points, on the structure relaxed from parallel spins. With the two compared states relaxed and with the full k-points, the best other state (spins opposed in 2/3 of the pairs at 3.06 Å and half at 11.22 Å) lies 0.8 meV per Ti higher. The list leaves out further states, from +16.5 up."]}}